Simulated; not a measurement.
{"material": "amorphous Sb₂₂Ge₇Te₇₁", "family": "selector and phase-change alloys", "design": {"base": "Te", "second": "Sb", "second_percent": 22, "third": "Ge", "third_percent": 7, "fourth": null, "fourth_percent": 0}, "nominal_atomic_percent": {"Ge": 7.0, "Sb": 22.0, "Te": 71.0}, "method": "One cell of this glass, which learned potentials quenched from the melt and DFT then relaxed. One cell's values scatter about the glass's. The melts were cooled under a load, which was chosen to bring six trial glasses near their measured densities. So fast a quench leaves more disorder than a real glass has, and the composition may really crystallise or unmix. VASP then calculated the cells in r²SCAN+rVV10 at one k-point, without spin. A cell counts as relaxed if no force is over 0.15 eV/Å. A learned potential proposes how the ions follow a strain or a field, and directions in which it slides are pinned. That can leave one cell's modulus a fifth too high. The moduli are Voigt's averages, an upper bound. Neighbours are counted within 0.4 Å of the sum of their covalent radii but not across four-membered rings, and their means are over the atoms. The mean bond length averages each kind of bond's median. The formation energy is from the elements' crystals and molecules, whose runs had their own cutoff and k-meshes, with no correction. The electrons' responses are plain r²SCAN's. The spectrum is of independent electrons on a finer mesh, with the empty bands raised by HSE06's shift. Tauc's line is fitted where α is 100,000 to 400,000 per cm. The index is at 1550 nm, from that spectrum alone. The index leaves out the defects' absorption, below the Tauc gap or under 0.25 eV in r²SCAN. A nearly gapless cell's index can be a fifth from the others'.", "check_against_measurements": {"summary": "Against measurements on chalcogenide films and glasses, this method's mean error, and its root-mean-square error in a change, were: density 3% low and 4% (32 cases, and 1 with no value); Young's modulus 14% low and 20% (32 cases); index 7% high and 11% (18 cases); dielectric constant κ 4% high and 24% (8 cases, and 2 with no value); Tauc gap 22% low and 29% (27 cases). Over amorphous materials of all sorts, they were 1% high and 2% for 50 bond lengths, and 1% high and 13% for 53 coordination numbers. Between like materials the Tauc gap did no better than predicting no change. There were too few cases to judge dielectric constant κ. No formation energy or thermal conductivity was compared.", "properties": {"density": {"bar": "met", "least_change_taken_as_resolved": "10%"}, "Young's modulus": {"bar": "missed, with an error in a change of 20%, against a bar of 13% and 44% for predicting no change", "least_change_taken_as_resolved": "22%"}, "refractive index": {"bar": "missed, with an error in a change of 11%, against a bar of 3.5% and 22% for predicting no change", "least_change_taken_as_resolved": "13%"}, "mean bond length": {"bar": "missed, with an error in a change of 2.7% among films, against a bar of 2% and 22% for predicting no change", "least_change_taken_as_resolved": "4%"}, "mean coordination number": {"bar": "missed, with an error in a change of 13% (15% among films), against a bar of 10% and 69% for predicting no change", "least_change_taken_as_resolved": "17%"}}, "failed": {"Tauc gap, between like materials": "an error in a change of 29%, against a bar of 9% and 24% for predicting no change"}}, "atoms_in_the_cell": {"Ge": 7, "Sb": 22, "Te": 71}, "density_g_per_cm3": 5.635, "youngs_modulus_gpa": 20.118, "mean_coordination": 2.56, "mean_bond_length_angstrom": 2.84, "formation_energy_ev_per_atom": 0.047, "refractive_index": 5.023, "tauc_gap_ev": 0.537, "bulk_modulus_gpa": 15.178, "shear_modulus_gpa": 7.864, "hse06_gap_between_levels_at_gamma_ev": 0.885, "failures": ["It gave no response to a field. The electrons didn't reach self-consistency."], "structure_from_the_learned_potential": {"cubic_cell_side_angstrom": 14.987, "positions_angstrom": {"Ge": [[6.543, 7.89, 13.88], [5.101, 4.213, 5.343], [14.804, 3.761, 7.004], [1.163, 13.948, 14.359], [13.131, 3.981, 3.173], [4.684, 9.272, 14.764], [3.835, 11.821, 1.954]], "Sb": [[7.922, 11.399, 1.103], [10.994, 14.605, 13.008], [12.91, 6.077, 12.635], [1.574, 6.235, 4.649], [0.022, 9.738, 10.964], [6.575, 7.393, 6.123], [13.417, 9.242, 4.971], [2.98, 12.077, 7.655], [4.484, 4.372, 11.714], [6.902, 14.017, 4.065], [14.091, 11.822, 6.44], [6.132, 1.148, 9.927], [11.532, 10.083, 13.311], [11.114, 14.384, 7.958], [13.828, 0.61, 4.613], [8.396, 0.687, 1.047], [13.615, 6.179, 9.804], [2.186, 14.69, 4.286], [14.323, 2.493, 14.456], [2.123, 0.887, 9.377], [8.511, 3.912, 3.236], [10.961, 7.056, 3.242]], "Te": [[3.27, 5.152, 14.416], [12.931, 12.32, 8.968], [4.531, 6.129, 3.72], [4.209, 7.291, 7.758], [1.468, 2.451, 1.452], [7.621, 0.999, 12.632], [5.945, 2.6, 1.721], [0.921, 14.314, 6.881], [12.692, 8.86, 9.557], [0.068, 13.122, 3.19], [5.161, 10.156, 8.44], [12.358, 1.564, 2.41], [7.157, 13.64, 7.056], [7.573, 4.481, 6.121], [14.033, 8.899, 13.649], [2.088, 11.648, 13.697], [9.733, 3.547, 0.519], [6.355, 10.411, 5.94], [3.855, 1.506, 11.704], [8.786, 11.911, 3.728], [3.989, 12.511, 4.559], [3.62, 4.428, 7.473], [10.718, 9.346, 1.117], [5.612, 9.778, 2.239], [10.972, 4.578, 4.743], [10.449, 7.094, 7.432], [9.495, 12.085, 7.387], [9.141, 0.868, 3.817], [13.856, 13.374, 0.441], [8.72, 4.411, 10.875], [4.965, 1.833, 4.193], [6.802, 3.67, 13.382], [1.239, 3.127, 4.955], [5.892, 7.313, 11.406], [0.425, 0.7, 12.525], [5.807, 5.818, 0.412], [0.393, 6.14, 2.068], [6.231, 13.736, 1.005], [11.846, 13.655, 5.268], [0.468, 4.64, 13.026], [1.225, 7.192, 10.533], [12.652, 10.747, 2.705], [10.253, 13.405, 0.488], [8.202, 6.866, 2.767], [11.547, 3.407, 12.579], [12.722, 2.165, 6.873], [5.623, 13.197, 10.423], [1.038, 10.069, 7.911], [11.976, 5.166, 0.977], [8.099, 7.867, 8.594], [5.217, 11.534, 13.359], [2.931, 0.187, 0.838], [6.332, 4.154, 9.35], [0.872, 3.656, 9.397], [2.882, 12.949, 10.38], [9.038, 7.138, 14.37], [8.405, 1.131, 7.494], [8.846, 11.115, 10.292], [1.57, 9.331, 4.565], [14.058, 6.216, 6.478], [9.254, 13.882, 10.89], [3.784, 9.069, 11.503], [10.303, 3.751, 8.618], [12.219, 2.331, 10.126], [10.281, 7.734, 11.907], [13.095, 12.748, 12.611], [10.443, 9.056, 5.457], [1.507, 10.237, 1.916], [4.288, 0.907, 7.58], [7.877, 10.571, 12.903], [2.318, 7.774, 0.579]]}}, "structure_relaxed_by_dft": {"cubic_cell_side_angstrom": 15.339, "positions_angstrom": {"Ge": [[6.403, 7.724, 14.084], [5.008, 4.403, 5.314], [15.08, 3.849, 7.466], [1.327, 14.206, 14.586], [14.092, 4.462, 3.888], [5.028, 9.547, 15.016], [4.277, 12.362, 1.678]], "Sb": [[8.287, 11.992, 0.93], [11.626, 14.781, 13.146], [12.837, 5.932, 13.443], [1.678, 6.896, 4.803], [15.219, 9.493, 11.894], [6.718, 7.831, 6.276], [13.69, 9.466, 4.863], [2.795, 12.052, 7.605], [4.447, 4.076, 12.384], [7.186, 14.514, 4.027], [14.244, 11.825, 6.586], [6.425, 1.091, 10.347], [11.795, 10.094, 13.831], [11.402, 14.736, 8.134], [14.314, 0.579, 5.048], [8.81, 0.767, 0.91], [14.511, 5.878, 10.386], [2.37, 15.133, 3.541], [14.378, 2.025, 14.524], [2.202, 0.623, 9.11], [8.798, 4.087, 3.497], [11.225, 7.422, 3.42]], "Te": [[3.099, 4.932, 14.873], [12.408, 11.469, 8.695], [4.22, 6.265, 3.636], [4.262, 7.56, 7.702], [0.546, 1.908, 1.624], [8.022, 1.181, 12.716], [6.474, 3.016, 2.076], [0.934, 14.417, 7.01], [13.038, 8.495, 10.441], [0.143, 13.426, 3.176], [5.189, 10.335, 8.729], [13.234, 2.297, 2.665], [7.425, 14.383, 6.932], [7.481, 4.539, 6.108], [14.213, 8.821, 14.528], [2.068, 11.844, 13.861], [10.132, 3.61, 0.528], [6.51, 10.802, 6.26], [4.071, 1.244, 11.93], [8.69, 12.145, 3.767], [4.178, 13.049, 4.267], [3.677, 4.333, 7.557], [10.815, 9.795, 1.229], [6.037, 10.232, 1.978], [11.838, 5.158, 5.128], [10.624, 7.225, 7.55], [9.92, 12.404, 7.629], [9.525, 0.856, 3.64], [14.39, 13.554, 0.367], [8.55, 4.673, 11.257], [5.058, 1.977, 4.232], [6.954, 3.684, 13.767], [0.983, 3.644, 5.185], [5.845, 7.416, 11.53], [0.762, 0.652, 12.762], [5.638, 5.858, 0.389], [15.25, 6.412, 2.572], [6.511, 14.272, 0.732], [12.193, 14.095, 5.409], [0.138, 4.443, 13.603], [1.525, 7.19, 11.566], [12.889, 11.124, 2.704], [10.678, 13.918, 0.378], [8.454, 6.991, 3.044], [11.368, 3.472, 12.912], [13.015, 2.307, 7.012], [6.049, 12.854, 10.06], [0.782, 10.198, 8.208], [12.082, 5.619, 0.826], [8.259, 8.033, 8.691], [5.136, 11.62, 13.305], [3.064, 0.218, 0.724], [6.413, 3.924, 9.686], [0.876, 3.404, 9.767], [3.217, 13.362, 10.13], [8.899, 7.377, 14.921], [9.121, 1.149, 7.57], [8.898, 11.519, 10.613], [1.667, 9.772, 4.377], [14.524, 6.392, 7.632], [9.662, 14.224, 11.169], [3.749, 9.235, 11.675], [10.206, 4.383, 8.888], [12.397, 3.321, 10.282], [10.431, 7.8, 12.594], [13.593, 12.878, 12.838], [10.794, 9.34, 5.582], [1.735, 10.711, 1.64], [4.434, 1.47, 7.594], [7.956, 10.812, 13.152], [2.738, 8.424, 0.332]]}}, "run_times": ["melt and quench on a learned NEP in LAMMPS, and an anneal on PET-MAD-S 1.6, 6 runs (100 atoms): 1,802 to 2,299 s each on 4 vCPUs (AMD EPYC).", "r²SCAN+rVV10 relaxation in VASP, 6 runs (100 atoms): 1,012 to 3,919 s each on 16 vCPUs (AMD EPYC, Intel Xeon).", "a step, with no result, 4 runs: 103 to 18,853 s each on 16 vCPUs (AMD EPYC, Intel Xeon).", "r²SCAN+rVV10 elastic constants in VASP, 6 runs (100 atoms): 1,135 to 2,896 s each on 16 vCPUs (AMD EPYC, Intel Xeon).", "HSE06 levels in VASP, 4 runs (100 atoms): 208 to 703 s each on 16 vCPUs (AMD EPYC, Intel Xeon).", "r²SCAN optical spectrum in VASP, 4 runs (100 atoms): 849 to 1,049 s each on 16 vCPUs (AMD EPYC)."]}